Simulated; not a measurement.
{"formula": "LaAuSn", "space_group": "F-43m", "property": "spin–orbit splittings at the band edges", "method": {"name": "r²SCAN with spin–orbit coupling", "program": "dft", "known_error": "In our tests on 11 semiconductors with no atom heavier than tellurium, r²SCAN's split-off energies were typically 5% under the measured ones (in Carrier and Wei, arXiv:cond-mat/0403409), while its gaps are usually too narrow, and its spin splittings have had only one test against measurement (Sakano et al., arXiv:1205.3005)."}, "notes": ["The bands, and so the gap, were made self-consistent with spin–orbit coupling, with no atom moved.", "Coordinates of k are in the reciprocal axes of the conventional cell.", "The remaining notes are on the crystal's structure and ground state.", "The ground state's two gaps alone don't show whether spin–orbit coupling has inverted the bands.", "In an intermetallic compound, boride, carbide or silicide of a transition metal, the gap in r²SCAN can be too wide as well as too narrow.", "With spin–orbit coupling a gap in r²SCAN is usually too narrow, unless the bands are inverted, so it needn't be nearer the real one than the gap without."], "caution": "Some of these results are doubtful; see the notes after them.", "values": {"r²SCAN_gap_without_the_coupling_eV": 0.26, "r²SCAN_gap_with_the_coupling_eV": 0.11, "valence_top_at": "Γ", "conduction_bottom_at": "near k = (0.77, 0, 0)", "valence_spin_splitting_meV": 0, "conduction_spin_splitting_meV": 0}, "structure": {"cell": {"a": 6.967}, "sites": [["La", "4a", 0, 0, 0], ["Au", "4c", 0.25, 0.25, 0.25], ["Sn", "4b", 0.5, 0.5, 0.5]], "relaxed_in": "r²SCAN", "starting_structure": "a calculated one from the Open Quantum Materials Database"}, "ground_state": {"method": "r²SCAN", "program": "dft", "energy_above_hull_meV_per_atom": 0, "magnetic_order": "none"}, "notes_on_the_results": {"notes": ["In so narrow a gap the coupling may have inverted the bands, which this calculation doesn't check.", "Without the coupling, the valence edge at Γ is a threefold level. With it, the edge there is fourfold, counting spins, and a twofold level lies 662 meV lower. That is large beside the gap at that point, which is 180 meV with the coupling and 355 meV without it. So the bands are near an inversion, and it isn't counted as a split-off energy.", "Without the coupling, the conduction edge isn't a threefold level that lies clear of the other bands, so it gets no split-off energy.", "Spins at the valence edge: the band's two branches lie within 1 meV of each other. At Γ the level is fourfold, or nearly, so no one linear coefficient describes it. In the directions that were tried, a step of 0.004 Å⁻¹ parts the two levels nearest the gap as an α of up to 0.10 eV Å would, which doesn't count.", "Spins at the conduction edge: the band's two branches lie within 1 meV of each other. The edge is a valley away from the k-points at which time reversal makes them meet, so it has no linear coefficient. Of such points the band comes nearest to the edge at X, 19 meV higher, near which its branches part by 2αk, with α of 0.17 eV Å across [1 0 0] and next to nothing along it."]}, "run_times": {"this_property": ["r²SCAN+SOC single point with band energies (3 atoms, 6×6×6 k-mesh, with a search for the band edges over many further k-points): 14 s on 4 vCPUs (AMD EPYC)."]}}